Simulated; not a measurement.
{"material": "amorphous As₃₆Ge₃₂Se₃₂", "family": "selector and phase-change alloys", "design": {"base": "As", "second": "Ge", "second_percent": 32, "third": "Se", "third_percent": 32, "fourth": null, "fourth_percent": 0}, "nominal_atomic_percent": {"As": 36.0, "Ge": 32.0, "Se": 32.0}, "method": "One cell of this glass, which learned potentials quenched from the melt and DFT then relaxed. One cell's values scatter about the glass's. The melts were cooled under a load, which was chosen to bring six trial glasses near their measured densities. So fast a quench leaves more disorder than a real glass has, and the composition may really crystallise or unmix. VASP then calculated the cells in r²SCAN+rVV10 at one k-point, without spin. A cell counts as relaxed if no force is over 0.15 eV/Å. A learned potential proposes how the ions follow a strain or a field, and directions in which it slides are pinned. That can leave one cell's modulus a fifth too high. The moduli are Voigt's averages, an upper bound. Neighbours are counted within 0.4 Å of the sum of their covalent radii but not across four-membered rings, and their means are over the atoms. The mean bond length averages each kind of bond's median. The formation energy is from the elements' crystals and molecules, whose runs had their own cutoff and k-meshes, with no correction. The electrons' responses are plain r²SCAN's. The spectrum is of independent electrons on a finer mesh, with the empty bands raised by HSE06's shift. Tauc's line is fitted where α is 100,000 to 400,000 per cm. The index is at 1550 nm, from that spectrum alone. The index leaves out the defects' absorption, below the Tauc gap or under 0.25 eV in r²SCAN. A nearly gapless cell's index can be a fifth from the others'.", "check_against_measurements": {"summary": "Against measurements on chalcogenide films and glasses, this method's mean error, and its root-mean-square error in a change, were: density 3% low and 4% (32 cases, and 1 with no value); Young's modulus 14% low and 20% (32 cases); index 7% high and 11% (18 cases); dielectric constant κ 4% high and 24% (8 cases, and 2 with no value); Tauc gap 22% low and 29% (27 cases). Over amorphous materials of all sorts, they were 1% high and 2% for 50 bond lengths, and 1% high and 13% for 53 coordination numbers. Between like materials the Tauc gap did no better than predicting no change. There were too few cases to judge dielectric constant κ. No formation energy or thermal conductivity was compared.", "properties": {"density": {"bar": "met", "least_change_taken_as_resolved": "10%"}, "Young's modulus": {"bar": "missed, with an error in a change of 20%, against a bar of 13% and 44% for predicting no change", "least_change_taken_as_resolved": "22%"}, "refractive index": {"bar": "missed, with an error in a change of 11%, against a bar of 3.5% and 22% for predicting no change", "least_change_taken_as_resolved": "13%"}, "mean bond length": {"bar": "missed, with an error in a change of 2.7% among films, against a bar of 2% and 22% for predicting no change", "least_change_taken_as_resolved": "4%"}, "mean coordination number": {"bar": "missed, with an error in a change of 13% (15% among films), against a bar of 10% and 69% for predicting no change", "least_change_taken_as_resolved": "17%"}}, "failed": {"Tauc gap, between like materials": "an error in a change of 29%, against a bar of 9% and 24% for predicting no change"}}, "atoms_in_the_cell": {"As": 36, "Ge": 32, "Se": 32}, "density_g_per_cm3": 4.791, "youngs_modulus_gpa": 29.844, "mean_coordination": 3.0, "mean_bond_length_angstrom": 2.474, "formation_energy_ev_per_atom": -0.031, "static_dielectric_constant": 17.06, "refractive_index": 3.545, "tauc_gap_ev": 0.934, "bulk_modulus_gpa": 22.563, "shear_modulus_gpa": 11.662, "electronic_dielectric_constant": 11.152, "hse06_gap_between_levels_at_gamma_ev": 1.205, "failures": [], "structure_from_the_learned_potential": {"cubic_cell_side_angstrom": 13.807, "positions_angstrom": {"As": [[5.652, 3.033, 3.113], [6.576, 5.302, 2.662], [10.099, 6.676, 0.456], [8.861, 2.446, 12.67], [1.806, 2.642, 11.597], [0.502, 2.499, 13.706], [5.353, 13.266, 3.79], [3.927, 4.493, 13.462], [5.516, 2.359, 6.562], [6.799, 0.41, 7.365], [12.815, 11.569, 13.34], [5.552, 10.605, 1.499], [11.893, 1.023, 10.983], [13.25, 4.631, 12.989], [0.439, 5.972, 1.101], [6.281, 11.718, 5.527], [7.507, 12.102, 2.04], [2.303, 0.294, 11.065], [9.836, 2.202, 7.869], [6.343, 9.023, 3.303], [5.152, 12.98, 8.699], [4.686, 9.905, 4.917], [10.614, 2.995, 10.073], [9.745, 5.94, 11.895], [8.077, 1.188, 9.314], [0.821, 9.544, 1.692], [7.978, 10.732, 4.042], [3.844, 11.449, 3.121], [1.107, 11.911, 1.051], [12.546, 4.388, 7.079], [1.02, 6.954, 5.02], [9.595, 2.969, 1.216], [12.549, 4.454, 9.556], [12.39, 9.414, 0.635], [3.949, 3.112, 8.251], [7.638, 4.65, 12.411]], "Ge": [[7.876, 7.522, 9.28], [4.12, 0.644, 5.535], [8.014, 4.01, 7.36], [11.413, 4.621, 0.79], [13.11, 10.214, 7.651], [6.538, 1.609, 12.891], [7.238, 6.717, 4.771], [13.507, 9.819, 3.902], [10.701, 6.036, 6.428], [13.233, 0.518, 2.874], [1.722, 3.198, 6.984], [4.138, 1.157, 9.699], [11.164, 13.283, 9.127], [11.689, 8.042, 4.991], [4.9, 6.193, 1.137], [13.327, 10.298, 11.235], [5.008, 8.832, 8.437], [5.034, 7.968, 11.64], [9.619, 1.205, 3.399], [1.39, 7.872, 10.51], [0.252, 6.328, 7.283], [3.299, 5.986, 4.563], [5.032, 2.577, 0.78], [10.783, 10.124, 2.38], [2.011, 4.066, 1.138], [10.408, 12.75, 13.316], [13.727, 2.337, 9.997], [3.234, 3.744, 3.389], [10.906, 11.527, 4.511], [3.728, 13.41, 12.945], [8.308, 5.041, 0.926], [11.558, 0.591, 6.614]], "Se": [[13.257, 12.304, 4.605], [6.095, 13.08, 12.663], [1.513, 10.197, 9.873], [5.164, 6.119, 6.045], [13.16, 7.963, 11.791], [8.975, 4.598, 5.151], [10.011, 8.03, 3.24], [11.043, 13.513, 1.827], [5.66, 6.538, 9.731], [5.332, 10.047, 10.682], [7.387, 9.117, 7.653], [12.786, 4.9, 2.731], [11.794, 2.077, 4.231], [3.419, 0.823, 1.182], [0.647, 1.239, 8.018], [10.792, 9.939, 6.32], [2.83, 7.465, 12.367], [1.443, 9.253, 5.53], [8.881, 8.15, 11.324], [11.535, 10.849, 9.763], [3.336, 12.806, 7.091], [8.883, 12.812, 9.832], [3.434, 7.416, 2.58], [6.302, 7.628, 13.636], [12.55, 7.891, 8.258], [2.0, 6.183, 8.956], [9.551, 13.233, 5.491], [9.425, 5.785, 8.607], [2.184, 1.92, 4.729], [9.082, 10.699, 0.666], [2.819, 11.235, 13.343], [5.542, 2.638, 10.98]]}}, "structure_relaxed_by_dft": {"cubic_cell_side_angstrom": 13.78, "positions_angstrom": {"As": [[5.614, 2.988, 3.061], [6.561, 5.253, 2.706], [10.17, 6.615, 0.548], [8.873, 2.428, 12.649], [1.84, 2.679, 11.51], [0.563, 2.507, 13.643], [5.015, 13.215, 3.455], [3.975, 4.534, 13.389], [5.564, 2.239, 6.425], [6.835, 0.312, 7.341], [12.733, 11.806, 13.276], [5.361, 10.36, 1.579], [11.868, 1.045, 11.007], [13.216, 4.656, 12.963], [0.436, 5.986, 1.107], [6.162, 11.889, 5.272], [7.388, 11.907, 1.94], [2.3, 0.326, 10.95], [9.792, 2.169, 7.902], [6.308, 8.933, 3.438], [5.129, 12.893, 8.635], [4.969, 9.724, 5.378], [10.561, 3.004, 10.08], [9.829, 5.873, 11.949], [8.037, 1.13, 9.355], [0.915, 9.532, 1.749], [7.929, 10.713, 4.02], [3.611, 11.253, 3.132], [1.739, 11.852, 1.553], [12.531, 4.401, 7.078], [0.956, 6.917, 5.027], [9.607, 2.892, 1.224], [12.48, 4.495, 9.552], [12.496, 9.652, 0.644], [4.019, 3.088, 8.085], [7.686, 4.647, 12.427]], "Ge": [[8.062, 7.952, 9.271], [4.036, 0.589, 5.402], [7.959, 4.005, 7.406], [11.455, 4.534, 0.871], [13.058, 10.252, 7.601], [6.546, 1.584, 12.793], [7.166, 6.668, 4.873], [13.522, 9.768, 3.92], [10.625, 6.011, 6.523], [13.052, 0.517, 2.701], [1.754, 3.244, 6.915], [4.165, 1.157, 9.592], [11.148, 13.231, 9.122], [11.688, 7.934, 5.016], [4.936, 6.193, 1.143], [13.2, 10.405, 11.262], [4.803, 8.719, 8.493], [5.163, 7.961, 11.613], [9.498, 1.251, 3.443], [1.427, 8.002, 10.541], [0.229, 6.368, 7.324], [3.241, 5.931, 4.552], [5.049, 2.581, 0.692], [10.772, 10.081, 2.404], [2.044, 4.1, 1.09], [10.224, 12.62, 13.278], [13.676, 2.368, 9.973], [3.196, 3.738, 3.334], [10.923, 11.527, 4.479], [3.714, 13.377, 12.813], [8.348, 4.992, 0.991], [11.511, 0.63, 6.636]], "Se": [[13.277, 12.272, 4.485], [6.091, 13.036, 12.57], [1.475, 10.315, 9.916], [5.034, 6.047, 6.095], [13.208, 8.045, 11.859], [8.993, 4.536, 5.214], [9.955, 8.013, 3.278], [10.813, 13.431, 1.879], [5.842, 6.612, 9.73], [5.504, 10.044, 10.648], [6.791, 9.222, 7.032], [12.927, 4.652, 2.773], [11.735, 2.066, 4.201], [3.31, 0.933, 0.991], [0.617, 1.303, 7.974], [10.782, 9.908, 6.281], [2.924, 7.555, 12.352], [1.498, 9.176, 5.557], [9.056, 8.085, 11.526], [11.464, 10.768, 9.651], [3.341, 12.697, 7.012], [8.866, 12.708, 9.783], [3.461, 7.409, 2.602], [6.402, 7.602, 13.64], [12.504, 7.919, 8.29], [1.979, 6.252, 9.003], [9.532, 13.184, 5.507], [9.304, 5.782, 8.651], [2.086, 1.961, 4.689], [9.046, 10.54, 0.637], [2.77, 11.247, 13.242], [5.552, 2.663, 10.886]]}}, "run_times": ["melt and quench on a learned NEP in LAMMPS, and an anneal on PET-MAD-S 1.6, 6 runs (100 atoms): 1,118 to 1,143 s each on 4 vCPUs (AMD EPYC).", "r²SCAN+rVV10 relaxation in VASP, 6 runs (100 atoms): 440 to 1,942 s each on 16 vCPUs (AMD EPYC, Intel Xeon).", "r²SCAN response to a field in VASP, 4 runs (100 atoms): 1,127 to 3,654 s each on 16 vCPUs (AMD EPYC, Intel Xeon).", "r²SCAN+rVV10 force constants in VASP, 4 runs (100 atoms): 483 to 1,211 s each on 16 vCPUs (AMD EPYC).", "r²SCAN+rVV10 elastic constants in VASP, 6 runs (100 atoms): 707 to 1,396 s each on 16 vCPUs (AMD EPYC, Intel Xeon).", "HSE06 levels in VASP, 4 runs (100 atoms): 128 to 197 s each on 16 vCPUs (AMD EPYC).", "r²SCAN optical spectrum in VASP, 4 runs (100 atoms): 329 to 704 s each on 16 vCPUs (AMD EPYC, Intel Xeon)."]}